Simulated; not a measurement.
{"formula": "Ca2Al2O5", "space_group": "Ima2", "property": "point defect", "of": {"defect": "O vacancy", "site": ["O", "8c", 0.0104, 0.7477, 0.2447]}, "method": {"name": "r²SCAN supercell at one k-point, searched from several starting structures in PBEsol, corrected for its size, and set against HSE06's band edges, with the energies of the states that are stable or nearly so from a larger supercell of 216 atoms", "program": "VASP 6.6.1, with our DFT code for the band edges and the permittivity, and pydefect 0.10.1 for the correction", "known_error": "Seven anion vacancies' levels were 0.6 eV from measured ones on average; formation energies were 0.5 eV off for Schottky and Frenkel pairs, nearly all in halides, and a like calculation of neutral oxygen vacancies was 0.8 eV off; those tests had no larger supercell."}, "notes": ["An element's sites are numbered in the order in which the structure lists them. HSE06 often makes so wide a gap too narrow, by a few tenths of an eV or, in the widest, by over 2 eV, so levels may lie further from one edge or both than is given, and one just inside the true gap may be missed. The edges' error also passes into the formation energies of charged states, and of those with a shallow or localised carrier.", "The remaining notes are on the crystal's structure and ground state.", "The measured crystal that matches it was made under high pressure, and may be only metastable at normal pressure.", "The gap in r²SCAN is typically 20 to 30% too narrow, by our tests."], "caution": "Some of these results are doubtful; see the notes after them.", "values": {"host_band_gap_eV": 5.3, "stable_charges": [2, 1, 0], "further_charges_may_be_stable": true, "transition_levels": [{"charges": "+2/+1", "above_valence_band_eV": 2.94, "below_conduction_band_eV": 2.36}, {"charges": "+1/0", "above_valence_band_eV": 3.75, "below_conduction_band_eV": 1.55}], "formation_energy_with_fermi_level_at_valence_band_top_eV": {"+2": -5.11, "+1": -2.16, "0": 1.59}, "formation_energy_with_fermi_level_in_mid_gap_eV": 0.19, "growth_for_these_energies": {"favours_the_defect": "most", "chemical_potentials_from_elements_at_0_K_eV": {"O": -5.56}, "in_equilibrium_with": ["solid CaO from the Materials Project", "solid CaAl₂ from the Materials Project"]}, "opposite_growth": {"chemical_potentials_from_elements_at_0_K_eV": {"O": -1.1}, "in_equilibrium_with": ["O₂ gas at 1000 K and 1 bar"], "adds_to_formation_energy_eV": 4.46}, "unpaired_electrons": {"+2": 0, "+1": 1, "0": 0}, "capture_of_a_carrier": {"charge_before": 1, "captures": "hole", "zero_phonon_line_eV": 2.94, "relaxation_energy_eV": 1.43, "mean_phonon_energy_meV": 66, "huang_rhys_factor": 21.8, "classical_barrier_to_nonradiative_capture_eV": 0.4, "emission_peak_if_radiative_eV": 1.51, "emission_width_at_300_K_eV": 0.78}}, "structure": {"cell": {"a": 14.374, "b": 5.404, "c": 5.228}, "sites": [["Ca", "8c", 0.1074, 0.0245, 0], ["Al", "4a", 0, 0, 0.4936], ["Al", "4b", 0.25, 0.5744, 0.0427], ["O", "4b", 0.25, 0.6365, 0.3791], ["O", "8c", 0.0104, 0.7477, 0.2447], ["O", "8c", 0.1412, 0.0562, 0.4792]], "relaxed_in": "r²SCAN", "starting_structure": "a measured one from the Crystallography Open Database"}, "ground_state": {"method": "r²SCAN", "program": "our DFT code", "energy_above_hull_meV_per_atom": 0, "magnetic_order": "none"}, "notes_on_the_results": {"notes": ["Charges from +2 to 0 were calculated, in a supercell of 90 atoms whose images lie 11.0 Å apart. There, at one mean-value k-point, away from Γ, VASP relaxed 27 defect structures with PBEsol, and then, with r²SCAN, the best at each charge that the defect held. A relaxation stops, often at its first step in the second functional, once it is predicted to gain under 4 meV more in the first or 8 meV in the second, and that gain is counted. One that runs out of steps may have up to 50 meV left. The size correction (after Kumagai and Oba) uses a static permittivity of 9.8 to 14.3 by axis. Each of three sites of O had its own search through the charges. The numbers here are for the site O2, on which the defect costs least in r²SCAN, to within 0.1 eV, in mid-gap.", "Aligned by the mean electrostatic potential, HSE06's valence-band top lies 0.80 eV below r²SCAN's, and its conduction-band bottom 0.18 eV above r²SCAN's, whose gap is 4.33 eV with the supercell's settings. Unless it is said below, a deep level stays put while those edges move, so its depth changes by that edge's shift.", "With r²SCAN, VASP also relaxed the states that are stable or nearly so in a larger supercell, of 216 atoms whose images lie 14.4 Å apart, and corrected them likewise. That changed their energies by +0.03 eV at +2, 0.00 eV at +1 and +0.01 eV at 0. The results include those changes, while the structures, the relaxation that follows a capture and any other state's energy are the first cell's. Counting from the valence-band top, the first cell alone gave (+2/+1) at 2.98 eV; (+1/0) at 3.75 eV.", "At a charge of +2, its 2 nearest Al (at first 1.89 Å away) move about 0.2 Å outwards. At a charge of +1, with one unpaired electron, its 2 nearest Al (at first 1.89 Å away) move about 0.1 Å outwards. At a charge of 0, its 2 nearest Al (at first 1.89 Å away) move by under 0.05 Å on average.", "At a charge of +1 the defect can capture a hole from the valence-band top, which frees 2.94 eV. The atoms then move, by 1.9 amu^½ Å in mass-weighted distance, and give 1.43 eV to phonons, so the emission peaks at 1.51 eV. Of that relaxation, 0.45 eV is the correction for the cell's size, mostly for the ions' polarisation beyond it. The motion and its forces are only those within the cell. By the forces that set off that motion, the phonons' mean energy is 66 meV, and so the Huang–Rhys factor is 22. That makes the band 0.72 eV wide at half its height in the cold, and 0.78 eV at 300 K. The two states' parabolas cross 0.40 eV up, which is the classical barrier to capture without light. Any error in HSE06's gap passes into these energies. Stiff modes rule the phonons' mean energy, so the Huang–Rhys factor is a lower bound. The hole is taken from its band's edge, though by this method it first traps itself in this crystal, by 0.44 eV, which would lower the zero-phonon line by as much. In our tests in GaN, this method's emission peaks were 0.15 to 0.9 eV too low.", "No run was made at a negative charge, since the search stops where PBEsol shows no level of the defect's own for more electrons, so such a state isn't ruled out.", "The levels on the other sites are only for information, and are from r²SCAN's energies in the first supercell, counted from HSE06's valence-band top. On O3 it costs 0.47 eV more in mid-gap, and has (+2/+1) at 1.55 eV; (+1/0) at 2.76 eV. On O1 it costs 1.11 eV more in mid-gap, and has (+2/+1) at 1.56 eV; (+1/0) at 2.02 eV; (0/−1) at 4.78 eV; (−1/−2) at 5.07 eV. Another site is within 0.1 eV of the cheapest somewhere in the gap, and its donor, acceptor and deepest levels may differ from the reported site's by over 0.25 eV, so the real crystal may have both sites' levels.", "A separate search, for the crystal's neutral vacancies, which our DFT code relaxed from a learned potential's guesses, found this defect lower without the larger supercell, with a formation energy at the valence-band top of 0.76 eV at a charge of 0, though perhaps on another site. So a stable charge or a level may be missing or wrong here.", "O₂ is taken as no richer than at 1000 K and 1 bar, and all else is at 0 K. With the Fermi level less than 2.55 eV above the valence-band top its energy is below zero, so it would form until it had pushed the Fermi level back."]}, "run_times": {"this_property": ["Our DFT code, r²SCAN single point (18 atoms, 72 k-points): 12 s on 4 vCPUs (AMD EPYC).", "Our DFT code, HSE06 single point with band energies (18 atoms, 32 k-points, bands at 2 k-points): 44 s on 16 vCPUs (AMD EPYC).", "Our DFT code, r²SCAN single point with band energies (18 atoms, 128 k-points, bands at 4 k-points): 16 s on 4 vCPUs (AMD EPYC).", "Our DFT code, r²SCAN DFPT Γ-point phonons, permittivity and Born charges with their ground state (18 atoms, 72 k-points, further k-points of its own for the field's response): 36 s on 16 vCPUs (AMD EPYC).", "pydefect, finite-size charge corrections, 30 runs: 2 to 4 s each on 4 vCPUs, summing to 70 s.", "Its runs, timed or not, include those on the perfect crystal, and any on an element, but not those behind its hull of competing phases."]}}